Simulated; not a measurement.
{"material": "amorphous In₃₆Zn₃₅Ge₂₉ oxide", "family": "amorphous oxide semiconductors", "design": {"base": "Zn", "second": "In", "second_percent": 36, "third": "Ge", "third_percent": 29, "fourth": null, "fourth_percent": 0}, "nominal_atomic_percent": {"Ge": 11.74, "In": 14.57, "O": 59.51, "Zn": 14.17}, "method": "One cell of this glass, which learned potentials quenched from the melt and DFT then relaxed. One cell's values scatter about the glass's. Springs kept the hot anions from pairing. So fast a quench leaves more disorder than a real glass has, and the composition may really crystallise or unmix. VASP then calculated the cells in r²SCAN+rVV10 at one k-point, without spin. A cell counts as relaxed if no force is over 0.15 eV/Å. A learned potential proposes how the ions follow a strain or a field, and directions in which it slides are pinned. That can leave one cell's modulus a fifth too high. The moduli are Voigt's averages, an upper bound. Neighbours are counted within 1.32 times the cation's usual distance to its three nearest anions, and their means are over the cations. The mean bond length averages each kind of bond's median. The formation energy is from the elements' crystals and molecules, whose runs had their own cutoff and k-meshes, with no correction. The electrons' responses are plain r²SCAN's. The spectrum is of independent electrons on a finer mesh, with the empty bands raised by HSE06's shift. Tauc's line is fitted where α is 30,000 to 200,000 per cm, and no gap is given where it ends well below the cells' lowest transitions. The index is at 633 nm, from ε∞ in a finite field, with that spectrum's dispersion.", "check_against_measurements": {"summary": "Against measurements on dense films and bulk glasses of oxides and oxynitrides, this method's mean error, and its root-mean-square error in a change, were: density 1% low and 5% (45 cases); Young's modulus 18% low and 21% (29 cases); index 1% high and 3% (34 cases); dielectric constant κ 3% low and 37% (76 cases); Tauc gap 13% low and 23% (31 cases, and 1 with no value). Over amorphous materials of all sorts, they were 1% high and 2% for 50 bond lengths, and 1% high and 13% for 53 coordination numbers. No formation energy or thermal conductivity was compared.", "properties": {"density": {"bar": "met", "least_change_taken_as_resolved": "12%"}, "Young's modulus": {"bar": "missed, with an error in a change of 21% (23% among films), against a bar of 11% and 64% for predicting no change", "least_change_taken_as_resolved": "26%"}, "refractive index": {"bar": "missed, with an error in a change of 4.1% among films, against a bar of 3.5% and 19% for predicting no change", "least_change_taken_as_resolved": "7%"}, "dielectric constant κ": {"bar": "missed, with an error in a change of 37% (45% among films), against a bar of 15% and 90% for predicting no change", "least_change_taken_as_resolved": "57%"}, "mean bond length": {"bar": "missed, with an error in a change of 2.7% among films, against a bar of 2% and 22% for predicting no change", "least_change_taken_as_resolved": "4%"}, "mean coordination number": {"bar": "missed, with an error in a change of 13% (15% among films), against a bar of 10% and 69% for predicting no change", "least_change_taken_as_resolved": "17%"}}}, "atoms_in_the_cell": {"Ge": 12, "In": 14, "O": 59, "Zn": 14}, "density_g_per_cm3": 5.794, "youngs_modulus_gpa": 107.194, "mean_coordination": 4.95, "mean_bond_length_angstrom": 2.016, "formation_energy_ev_per_atom": -1.713, "bulk_modulus_gpa": 107.705, "shear_modulus_gpa": 40.174, "failures": [], "structure_from_the_learned_potential": {"cubic_cell_side_angstrom": 10.754, "positions_angstrom": {"Ge": [[2.585, 6.95, 10.479], [7.747, 5.598, 6.748], [6.874, 5.014, 3.796], [2.836, 0.768, 2.443], [6.086, 10.032, 10.168], [2.966, 8.419, 2.672], [4.243, 5.952, 5.658], [10.112, 1.252, 6.624], [4.139, 1.849, 4.615], [10.652, 4.744, 3.695], [8.877, 7.0, 2.428], [7.549, 8.476, 5.09]], "In": [[9.056, 8.364, 8.033], [1.091, 7.213, 5.154], [1.899, 3.51, 6.027], [4.31, 9.216, 5.54], [6.805, 0.148, 6.867], [6.107, 1.63, 1.295], [1.266, 9.416, 7.829], [5.551, 7.054, 8.688], [6.787, 3.255, 9.268], [10.054, 3.722, 8.638], [8.777, 3.498, 1.128], [1.15, 1.538, 10.162], [4.006, 1.206, 8.284], [8.017, 2.318, 4.288]], "O": [[4.886, 0.6, 10.246], [3.379, 0.229, 4.351], [4.801, 7.295, 6.613], [7.823, 4.336, 5.143], [0.26, 10.568, 6.289], [10.708, 3.226, 10.696], [2.449, 1.754, 1.032], [9.693, 3.362, 3.154], [0.672, 5.061, 5.217], [7.436, 10.16, 9.029], [1.184, 4.817, 2.523], [8.432, 4.319, 9.829], [4.944, 8.744, 9.847], [10.058, 1.653, 8.39], [2.948, 2.795, 9.348], [6.025, 1.962, 7.896], [8.403, 8.506, 3.571], [6.415, 4.696, 7.537], [9.878, 7.15, 9.554], [9.374, 5.61, 1.256], [6.306, 9.705, 5.008], [1.212, 0.738, 3.212], [0.079, 2.542, 5.773], [5.245, 5.059, 4.467], [1.403, 5.732, 10.11], [10.514, 0.245, 0.466], [7.873, 1.873, 0.045], [9.941, 6.409, 3.735], [0.196, 7.65, 7.016], [5.57, 3.353, 0.14], [4.492, 1.574, 2.665], [7.206, 6.268, 2.619], [8.406, 1.345, 6.126], [1.408, 8.555, 3.513], [4.865, 10.281, 7.285], [9.345, 5.167, 7.267], [2.992, 3.145, 4.188], [3.796, 6.193, 9.428], [7.028, 3.521, 2.682], [1.125, 4.425, 7.856], [10.226, 9.786, 8.952], [8.507, 0.892, 2.814], [3.493, 2.036, 6.399], [7.349, 6.724, 5.344], [2.905, 6.23, 4.587], [6.608, 10.254, 1.089], [5.846, 2.08, 5.062], [7.479, 7.024, 7.921], [9.174, 8.331, 1.265], [2.271, 0.148, 8.984], [6.496, 6.379, 10.459], [2.312, 8.91, 6.073], [3.741, 4.658, 6.769], [8.372, 9.335, 6.382], [2.963, 7.205, 1.403], [3.845, 4.749, 1.46], [1.86, 8.468, 9.93], [3.06, 9.922, 1.639], [4.357, 8.303, 3.645]], "Zn": [[0.283, 6.183, 8.252], [5.386, 3.343, 6.542], [9.041, 0.487, 9.862], [3.602, 3.186, 0.428], [8.365, 6.268, 10.286], [5.43, 5.388, 0.805], [3.283, 9.87, 10.402], [2.87, 4.609, 8.704], [10.352, 0.9, 2.28], [8.13, 9.832, 2.173], [3.052, 4.816, 3.139], [10.542, 8.8, 10.657], [1.439, 10.295, 4.756], [0.513, 4.934, 0.786]]}}, "structure_relaxed_by_dft": {"cubic_cell_side_angstrom": 10.753, "positions_angstrom": {"Ge": [[2.582, 6.943, 10.472], [7.747, 5.59, 6.742], [6.876, 5.046, 3.805], [2.829, 0.777, 2.46], [6.085, 10.026, 10.169], [2.95, 8.423, 2.675], [4.232, 5.962, 5.651], [10.121, 1.248, 6.626], [4.156, 1.852, 4.608], [10.658, 4.727, 3.701], [8.889, 7.007, 2.422], [7.537, 8.479, 5.079]], "In": [[9.05, 8.377, 8.039], [1.066, 7.21, 5.142], [1.91, 3.514, 6.027], [4.305, 9.219, 5.541], [6.801, 0.162, 6.851], [6.127, 1.616, 1.318], [1.279, 9.398, 7.835], [5.557, 7.047, 8.679], [6.781, 3.252, 9.273], [10.056, 3.718, 8.661], [8.77, 3.504, 1.129], [1.156, 1.537, 10.172], [4.006, 1.204, 8.288], [8.012, 2.329, 4.292]], "O": [[4.89, 0.604, 10.247], [3.376, 0.228, 4.349], [4.812, 7.302, 6.605], [7.817, 4.342, 5.159], [0.259, 10.551, 6.3], [10.702, 3.216, 10.71], [2.454, 1.761, 1.04], [9.687, 3.347, 3.157], [0.664, 5.052, 5.232], [7.439, 10.156, 9.026], [1.197, 4.795, 2.533], [8.424, 4.315, 9.834], [4.94, 8.733, 9.852], [10.06, 1.653, 8.393], [2.953, 2.79, 9.352], [6.028, 1.961, 7.899], [8.414, 8.502, 3.568], [6.401, 4.705, 7.547], [9.879, 7.147, 9.546], [9.382, 5.608, 1.256], [6.293, 9.711, 4.988], [1.197, 0.749, 3.221], [0.104, 2.52, 5.755], [5.235, 5.065, 4.457], [1.397, 5.724, 10.1], [10.523, 0.246, 0.475], [7.876, 1.869, 0.049], [9.952, 6.403, 3.733], [0.176, 7.652, 7.004], [5.591, 3.35, 0.172], [4.506, 1.576, 2.672], [7.207, 6.278, 2.597], [8.413, 1.348, 6.124], [1.386, 8.562, 3.515], [4.869, 10.281, 7.285], [9.344, 5.145, 7.276], [3.001, 3.149, 4.183], [3.786, 6.207, 9.398], [7.03, 3.546, 2.691], [1.119, 4.408, 7.857], [10.235, 9.789, 8.949], [8.481, 0.902, 2.813], [3.511, 2.041, 6.397], [7.343, 6.715, 5.317], [2.884, 6.233, 4.586], [6.614, 10.243, 1.091], [5.867, 2.068, 5.075], [7.478, 7.038, 7.889], [9.193, 8.34, 1.258], [2.27, 0.151, 8.985], [6.504, 6.38, 10.443], [2.316, 8.892, 6.08], [3.735, 4.668, 6.769], [8.359, 9.335, 6.377], [2.891, 7.206, 1.41], [3.838, 4.792, 1.431], [1.858, 8.465, 9.914], [3.05, 9.927, 1.643], [4.35, 8.295, 3.643]], "Zn": [[0.273, 6.177, 8.234], [5.377, 3.347, 6.551], [9.041, 0.478, 9.871], [3.617, 3.193, 0.437], [8.374, 6.266, 10.284], [5.466, 5.377, 0.816], [3.283, 9.872, 10.407], [2.865, 4.604, 8.711], [10.339, 0.923, 2.282], [8.144, 9.834, 2.172], [3.078, 4.822, 3.13], [10.558, 8.799, 10.655], [1.428, 10.301, 4.762], [0.535, 4.926, 0.794]]}}, "run_times": ["melt and quench on the learned potential PET-MAD-S 1.6 (with VASP's single points, to correct its pressure), 6 runs (96 to 101 atoms): 3,841 to 5,214 s each on 16 vCPUs (AMD EPYC).", "r²SCAN+rVV10 relaxation in VASP, 6 runs (96 to 101 atoms): 878 to 12,432 s each on 16 vCPUs (AMD EPYC, Intel Xeon).", "r²SCAN response to a field in VASP, 4 runs (96 to 101 atoms): 3,557 to 5,370 s each on 16 vCPUs (AMD EPYC, Intel Xeon).", "r²SCAN+rVV10 force constants in VASP, 4 runs (96 to 101 atoms): 1,457 to 2,203 s each on 16 vCPUs (AMD EPYC, Intel Xeon).", "r²SCAN+rVV10 elastic constants in VASP, 6 runs (96 to 101 atoms): 2,349 to 4,054 s each on 16 vCPUs (AMD EPYC, Intel Xeon).", "HSE06 levels in VASP, 4 runs (96 to 101 atoms): 321 to 353 s each on 16 vCPUs (AMD EPYC, Intel Xeon).", "r²SCAN optical spectrum in VASP, 4 runs (96 to 101 atoms): 1,952 to 2,891 s each on 16 vCPUs (AMD EPYC, Intel Xeon)."]}